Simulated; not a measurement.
{"series": "AlCpI* → AlI* + (Cp)* (Cp is cyclopentadienyl, C5H5), on the clean faces of conductors", "what_changes": "the face", "about": "These values are gathered from the members' own records, and the series may have further members that aren't given here. A pair of members is compared in the methods that have both. The methods disagree on it if two put it in opposite orders, each by more than any stated margin, and it's otherwise too close to tell if one is within that margin. Signs are counted likewise. A percentage is null where the mean size is within the margin. Agreement between methods doesn't show that they're right.", "quantities": [{"quantity": "the reaction's energy, in eV"}, {"quantity": "the barrier, as the rise from the reactants to the highest of them, the top and the products, in eV", "methods_and_checks": ["Plane-wave PAW DFT. rev-vdW-DF2 made the structures and vibrations, from starts that learned potentials proposed, and r²SCAN+rVV10, optB88-vdW and RPBE are single points on those structures. optB88-vdW is close kin to rev-vdW-DF2, so their agreement shows little, and RPBE has no dispersion, so it binds large fragments too weakly. A star marks what is adsorbed. Each fragment is alone in its cell on a clean face, where a film that grows is crowded and rough. Energies are electronic, with no zero-point energy unless they say so. Against 15 barriers of small molecules on Ru, Rh, Ir and NiAl, derived from measurements (three are those of functionals that match molecular beams, one of them RPBE), the mean absolute error was 0.41 eV (46% of the mean size) in rev-vdW-DF2, 0.50 (55%) in r²SCAN+rVV10, 0.35 (39%) in optB88-vdW and 0.16 (18%) in RPBE. On average rev-vdW-DF2 put the 7 from the gas 0.56 eV (77%) too low, the 5 splittings on the surface 0.29 eV (31%) too low and the 3 recombinations 0.28 eV (22%) too high. In rev-vdW-DF2, 29 differences between them of over 0.2 eV (0.87 on average) were 58% off, and 86% had the right sign. So rev-vdW-DF2 missed our pass mark (0.2 eV and 25%, with differences under 50% off and 85% right in sign). RPBE met it. Trends between faces are barely tested. No measured case had a halogen, a precursor or a large ligand, or was on Mo or a silicide. In all 26 whole reactions that were checked against tabulated enthalpies (of metal halides, carbonyls and RuO₄), all four methods put the way from the gaseous precursor to the film too far uphill, by a mean 1.6 to 1.9 eV a molecule (47% to 57% of the mean size). Their spread doesn't show this error, and how it's shared among the steps is unknown."], "members": [{"member": "Al₃Sc(111)", "rev-vdW-DF2": 0.29, "r²SCAN+rVV10": 0.27, "optB88-vdW": 0.23, "RPBE": 0.35}, {"member": "Al₃Ta(110)", "note": "AlI* moves an atom of the slab by 0.86 Å, so it doesn't simply lie on the face as that was cut.", "rev-vdW-DF2": 0.67, "r²SCAN+rVV10": 0.76, "optB88-vdW": 0.64, "RPBE": 0.68}, {"member": "Al₃Ti(110)", "rev-vdW-DF2": 0.57, "r²SCAN+rVV10": 0.59, "optB88-vdW": 0.54, "RPBE": 0.57}, {"member": "CoAl(110)", "note": "AlCpI* has a ring that lies on the slab, and holds its Al by only one carbon, so it's well on the way to splitting. The top has a moment, but r²SCAN+rVV10 would make the whole slab a magnet. So that method ran without spin, and its energy includes rev-vdW-DF2's change with spin, of -0.03 eV. The top has a moment in RPBE that differs from rev-vdW-DF2's by over 2 μB, so that energy may include the slab's own magnetism. The top had the program's warning on its electronic state: unconfirmed state.", "rev-vdW-DF2": 0.56, "r²SCAN+rVV10": 0.64, "optB88-vdW": 0.53, "RPBE": 0.38}, {"member": "D0₂₃-ZrAl₃(110)", "rev-vdW-DF2": 0.34, "r²SCAN+rVV10": 0.37, "optB88-vdW": 0.32, "RPBE": 0.31}, {"member": "IrAl(110)", "note": "AlCpI* has a ring that lies on the slab, and holds its Al by only one carbon, so it's well on the way to splitting.", "r²SCAN+rVV10": 1.04, "optB88-vdW": 0.81, "RPBE": 0.84}, {"member": "NiAl(100)", "note": "Further bonds part past its top. AlCpI* has a ring that lies on the slab, and holds its Al by only one carbon, so it's well on the way to splitting. ", "rev-vdW-DF2": 0.56, "r²SCAN+rVV10": 0.65, "optB88-vdW": 0.54, "RPBE": 0.41}, {"member": "NiAl(110)", "note": "On a rigid slab the saddle has no imaginary mode, so its lowest one is left out of the rates.", "r²SCAN+rVV10": 0.52, "optB88-vdW": 0.77, "RPBE": 0.97}, {"member": "Ni₂Al₃(10-11)", "note": "On the lowest proposed path DFT found no saddle, and its start relaxed straight to the products. ", "r²SCAN+rVV10": 0.26, "optB88-vdW": 0.27, "RPBE": 0.16}, {"member": "RhAl(110)", "note": "AlCpI* has a ring that lies on the slab, and holds its Al by only one carbon, so it's well on the way to splitting.", "rev-vdW-DF2": 0.29, "r²SCAN+rVV10": 0.37, "optB88-vdW": 0.23, "RPBE": 0.2}, {"member": "γ-TiAl(110)", "rev-vdW-DF2": 0.38, "r²SCAN+rVV10": 0.41, "optB88-vdW": 0.37, "RPBE": 0.38}, {"member": "η₂-CuAl(001)", "note": "On a rigid slab the saddle has no imaginary mode, so its lowest one is left out of the rates.", "rev-vdW-DF2": 0.21, "r²SCAN+rVV10": 0.48, "optB88-vdW": 0.1, "RPBE": 0.67}, {"member": "θ-CuAl₂(001)", "rev-vdW-DF2": 0.23, "r²SCAN+rVV10": 0.19, "optB88-vdW": 0.15, "RPBE": 0.43}, {"member": "θ-CuAl₂(101)", "rev-vdW-DF2": 0.26, "r²SCAN+rVV10": 0.37, "optB88-vdW": 0.29, "RPBE": 0.13}]}]}